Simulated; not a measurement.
{"what": "The passage of one Ir atom through monolayer 1H-MoS₂ with two neighbouring empty S columns.", "series": ["Metals through monolayer 1H-MoS₂ with two neighbouring empty S columns (the metal changes)", "Ir through openings in monolayer 1H-MoS₂ (the opening changes)"], "method": "Plane-wave PAW DFT in our DFT code, with a smooth cutoff about 570 eV, Gaussian smearing of 0.01 eV, a dipole correction and a search for lower electronic states at each minimum and top. Structures, and every value that names no other method, are from r²SCAN+rVV10 on Γ alone, at its own lattice constant. The values of HSE06+rVV10, rev-vdW-DF2, RPBE are single points at those structures, and not their own minima or saddles. HSE06's rVV10 has our DFT code's own fitted damping. RPBE has no dispersion. Each value under energies includes the change that r²SCAN+rVV10 gave on a Γ-centred 3×3 k-mesh. The periodic cell is neutral, with one guest, and the sheet free-standing, with no substrate, metal film or field. Energies are static, with no zero-point or thermal terms, and with collinear spin and no spin–orbit coupling.", "search": "The learned potential PET-MAD-S 1.6 proposed the structures: it dropped the atom on up to ten spots of each face (or of one, where they're alike) and put it at 16 random places in the sheet, all within 3.0 Å of the defect's middle, and relaxed 14 ways through, of which 2 had their minima relaxed in DFT. The minima and tops given here were then relaxed in r²SCAN+rVV10, with every atom free and the cell fixed, the tops by a climbing elastic band. The atom was also dropped into the widest channel in r²SCAN+rVV10 itself. The path is the lowest over all those hops, which may be joined through copies by symmetry. Hops that looked far lower than the highest weren't climbed. No path was tried on which the atom stays behind in place of one of the sheet's, so a lower route may exist.", "lab_check": "The barriers are unchecked, as we found no measured one for a metal's passage through a known opening. Against related measurements, mostly on supported sheets or bulk crystals, r²SCAN+rVV10 missed two of our marks. Taking a top under the free atom's energy plus 0.3 eV as passable, it gave 4 of 5 reported outcomes (3 of them inferred with DFT's help), but not the only one that was blocked, Au at bilayer silica. For K on graphene it gave a binding 46% (0.46 eV) stronger, and a height just over 7% lower, than those on graphite, against marks of 25% and 7%. It met our marks on 6 bond lengths in graphene's holes (1.2% off on average; 4 are EXAFS fits of N-doped carbon powders) and on adatoms' sites and magnetism (5 of 6 right, but not Co's site).", "known_errors": "The search can miss a lower path or minimum. A second one, with other random starts and twice the effort, moved 5 of 58 random cases' barriers by over 0.1 eV: one down by 0.4 eV (53%), and four up by 8 to 14%. Another learned potential led DFT to a barrier over 0.1 eV lower in 2 of 27 (by 4 to 5%), and to such a deeper minimum in 1 of 28 (by 7% of its binding). Cells about twice as large moved 10 barriers by 0.05 eV on average (1.5% of their mean, but 45% of the smallest), and their binding energies by up to 7%, though the cases that depend most on the k-mesh weren't among them. In 4 cases VASP, on the same structures, differed by up to 0.02 eV in the barrier (at most 8%) and up to 0.13 eV in the binding energy (29% of that one).", "definitions": "A minimum counts if the guest has pulled none of the sheet's atoms from its place and lies within 3.8 Å of the defect's axis, or else only where no other was found. A landing is the lowest such one that an atom dropped from that side relaxed into, which can lie within the sheet, or at which the proposed paths stopped at over 2.1 Å from the middle on that side, if the way from there has the same top. A barrier is the path's top over that landing, so it leaves out the energy to get away again afterwards. The binding energy is the free atom's and the empty sheet's, less that of the deepest minimum that counts, which needn't lie on the path. A height is over the sheet's middle plane, as that lies about the atom. The solid metal is fcc Ir.", "empty_sheet": {"cell": "Mo27S50", "unstrained_lattice_constant_A": 3.172, "faces_are_alike": true, "widest_straight_channel_radius_to_the_nuclei_A": 1.66, "cell_moment_muB": {"r²SCAN+rVV10": 0.0, "HSE06+rVV10": 0.0, "rev-vdW-DF2": 0.0, "RPBE": 0.0}, "highest_filled_and_lowest_empty_level_from_the_upper_vacuum_eV": {"r²SCAN+rVV10": [-6.01, -5.29], "HSE06+rVV10": [-6.29, -5.13]}, "about": "This is the lowest form that was found from starts near the plain cut. One whose atoms have hopped to other sites could be lower.", "largest_move_as_the_opening_relaxed_A": 0.32}, "free_atom_moment_muB": {"r²SCAN+rVV10": 3.0, "HSE06+rVV10": 3.0, "rev-vdW-DF2": 3.0, "RPBE": 3.0}, "outcome": "A trap lies on the path, out of which the atom has to climb about 0.8 eV in r²SCAN+rVV10, more than the barrier from above. In r²SCAN+rVV10 the cell's moment is 3 μB at the upper landing and 1 at the top, so the barrier assumes that the spin changes freely on the way. In r²SCAN+rVV10 the opening holds the atom 2.7 eV more tightly than the perfect sheet does, so getting away costs more than passing.", "energies": {"barrier_from_above_eV": {"r²SCAN+rVV10": 0.61, "HSE06+rVV10": 0.51, "rev-vdW-DF2": 0.49, "RPBE": 0.8}, "binding_energy_eV": {"r²SCAN+rVV10": 5.92, "HSE06+rVV10": 6.02, "rev-vdW-DF2": 5.97, "RPBE": 4.59}, "top_over_the_free_atom_eV": {"r²SCAN+rVV10": -5.09, "HSE06+rVV10": -5.21, "rev-vdW-DF2": -5.27, "RPBE": -3.72}, "top_over_the_deepest_minimum_eV": {"r²SCAN+rVV10": 0.82, "HSE06+rVV10": 0.81, "rev-vdW-DF2": 0.7, "RPBE": 0.87}, "deepest_minimum_over_the_solid_metal_eV": {"r²SCAN+rVV10": 1.67}, "top_over_the_solid_metal_eV": {"r²SCAN+rVV10": 2.49}, "deepest_minimum_over_an_adatom_on_the_perfect_sheet_eV": {"r²SCAN+rVV10": -2.72, "HSE06+rVV10": -2.99, "rev-vdW-DF2": -2.52, "RPBE": -2.15}, "top_over_an_adatom_on_the_perfect_sheet_eV": {"r²SCAN+rVV10": -1.89, "HSE06+rVV10": -2.18, "rev-vdW-DF2": -1.81, "RPBE": -1.28}}, "agreement": {"barrier_from_above": "The 4 functionals span 0.31 eV (51% of r²SCAN+rVV10's value), and agree on the sign.", "binding_energy": "The 4 functionals span 1.43 eV (24% of r²SCAN+rVV10's value), and agree on the sign.", "top_over_the_free_atom": "The 4 functionals span 1.55 eV (30% of r²SCAN+rVV10's value), and agree on the sign."}, "landing_from_above": {"height_A": 1.41, "nearest_neighbours_A": {"Mo": [2.41, 2.44, 2.6], "S": [2.47]}, "guest_hirshfeld_moment_muB": 0.8, "guest_bader_charge_e": -0.48, "largest_move_of_a_sheet_atom_A": 0.52, "cell_moment_muB": {"r²SCAN+rVV10": 3.0, "HSE06+rVV10": 3.0, "rev-vdW-DF2": 3.0, "RPBE": 3.0}, "highest_filled_and_lowest_empty_level_from_the_upper_vacuum_eV": {"r²SCAN+rVV10": [-5.56, -5.1], "HSE06+rVV10": [-5.91, -4.94]}}, "deepest_minimum": {"height_A": 0.63, "nearest_neighbours_A": {"Mo": [2.34, 2.39, 2.4], "S": [2.5]}, "guest_hirshfeld_moment_muB": 0.07, "guest_bader_charge_e": -0.68, "sheet_bonds_opened": ["Mo–Mo from 2.82 to 3.93 Å", "Mo–Mo from 2.81 to 3.33 Å"], "largest_move_of_a_sheet_atom_A": 1.14, "cell_moment_muB": {"r²SCAN+rVV10": 1.0, "HSE06+rVV10": 1.0, "rev-vdW-DF2": 1.0, "RPBE": 1.0}, "highest_filled_and_lowest_empty_level_from_the_upper_vacuum_eV": {"r²SCAN+rVV10": [-5.72, -5.32], "HSE06+rVV10": [-6.02, -5.2]}}, "top_of_the_path": {"height_A": 0.09, "nearest_neighbours_A": {"Mo": [2.3, 2.31, 2.32]}, "guest_hirshfeld_moment_muB": 0.04, "guest_bader_charge_e": -0.73, "sheet_bonds_opened": ["Mo–Mo from 2.81 to 3.34 Å", "Mo–Mo from 2.82 to 4.00 Å", "Mo–Mo from 2.81 to 3.46 Å"], "largest_move_of_a_sheet_atom_A": 0.99, "cell_moment_muB": {"r²SCAN+rVV10": 1.0, "HSE06+rVV10": 1.0, "rev-vdW-DF2": 1.0, "RPBE": 1.0}, "highest_filled_and_lowest_empty_level_from_the_upper_vacuum_eV": {"r²SCAN+rVV10": [-5.86, -5.65], "HSE06+rVV10": [-6.18, -5.53]}, "energy_of_bending_the_sheet_alone_eV": 2.86}, "path": {"about": "From above to below, in r²SCAN+rVV10, without the finer mesh. Energies count from the landing from above, and the images' include the smearing's entropy.", "steps": [{"minimum_eV": 0.0, "height_A": 1.41, "nearest_neighbours_A": {"Mo": [2.41, 2.44, 2.6], "S": [2.47]}}, {"hop": "climbed", "top_eV": 0.19, "images_height_A": [1.41, 1.17, 1.03, 0.79, 0.63], "images_eV": [0.0, 0.15, 0.19, -0.12, -0.21], "images_cell_moment_muB": [3.0, 3.0, 1.0, 1.0, 1.0]}, {"minimum_eV": -0.21, "height_A": 0.63, "nearest_neighbours_A": {"Mo": [2.34, 2.39, 2.4], "S": [2.5]}}, {"hop": "climbed", "top_eV": 0.59, "images_height_A": [0.63, 0.7, 0.65, 0.37, 0.09, -0.3, -0.56, -0.63], "images_eV": [-0.21, -0.15, 0.02, 0.37, 0.59, 0.22, -0.13, -0.21], "images_cell_moment_muB": [1.0, 1.0, 1.0, 1.0, 1.0, 1.0, 1.0, 1.0]}, {"minimum_eV": -0.21, "height_A": -0.63, "nearest_neighbours_A": {"Mo": [2.34, 2.39, 2.4], "S": [2.5]}}, {"hop": "a copy of another by symmetry", "top_eV": 0.19, "images_height_A": [-0.63, -0.79, -1.03, -1.17, -1.41], "images_eV": [-0.21, -0.12, 0.19, 0.15, 0.0], "images_cell_moment_muB": [1.0, 1.0, 1.0, 3.0, 3.0]}, {"minimum_eV": 0.0, "height_A": -1.41, "nearest_neighbours_A": {"Mo": [2.41, 2.44, 2.6], "S": [2.47]}}], "crosses_this_far_from_the_axis_A": 1.3}, "structures": {"about": "Cartesian positions in Å, from r²SCAN+rVV10, of the guest and of 24 of the sheet's atoms about its way.", "cell": [[14.276, 8.242, 0.0], [-14.276, 8.242, 0.0], [0.0, 0.0, 17.0]], "empty": ["Mo 2.15 -0.56 0.00", "S 3.81 -1.35 1.55", "S 3.81 -1.35 -1.55", "S -3.83 1.38 1.56", "S -3.83 1.38 -1.55", "Mo -0.66 -0.38 0.00", "Mo -2.22 2.19 0.00", "S -2.34 4.01 1.55", "S -2.34 4.01 -1.55", "Mo 0.59 2.14 0.00", "S 2.14 1.23 1.56", "S 2.14 1.23 -1.56", "Mo -0.80 4.97 0.00", "S 0.73 3.98 1.55", "S 0.73 3.98 -1.55", "Mo 3.86 2.23 0.00", "Mo -2.27 -3.11 0.00", "S -0.71 -4.01 1.56", "S -0.72 -4.01 -1.55", "Mo 0.79 -3.02 0.00", "S 2.30 -4.03 -1.55", "Mo -3.82 -0.41 0.00", "S -2.11 -1.22 1.58", "S -2.11 -1.22 -1.58"], "landing_from_above": ["Ir -1.19 0.94 1.42", "Mo 2.22 -0.58 0.02", "S 3.85 -1.38 1.56", "S 3.83 -1.36 -1.55", "S -3.88 1.42 1.59", "S -3.88 1.40 -1.54", "Mo -0.42 -0.83 -0.09", "Mo -2.38 2.46 -0.03", "S -2.42 4.18 1.56", "S -2.36 4.20 -1.63", "Mo 0.66 2.23 0.13", "S 2.24 1.24 1.60", "S 2.14 1.25 -1.50", "Mo -0.82 5.04 0.01", "S 0.74 4.06 1.61", "S 0.73 4.00 -1.50", "Mo 3.87 2.23 0.02", "Mo -2.30 -3.20 -0.03", "S -0.73 -4.10 1.54", "S -0.72 -4.10 -1.58", "Mo 0.79 -3.14 -0.01", "S 2.34 -4.08 -1.57", "Mo -3.81 -0.42 0.04", "S -2.05 -1.37 1.59", "S -2.14 -1.31 -1.60"], "deepest_minimum": ["Ir -0.78 0.77 0.54", "Mo 2.19 -0.46 0.08", "S 3.82 -1.35 1.59", "S 3.78 -1.32 -1.48", "S -3.95 1.38 1.55", "S -3.92 1.44 -1.59", "Mo -0.40 -1.25 -0.69", "Mo -2.46 2.39 0.04", "S -2.42 4.13 1.62", "S -2.37 4.15 -1.55", "Mo 0.87 2.37 0.14", "S 2.37 1.36 1.66", "S 2.26 1.32 -1.48", "Mo -0.80 5.02 0.07", "S 0.81 4.15 1.67", "S 0.79 4.09 -1.49", "Mo 3.96 2.30 0.05", "Mo -2.36 -3.26 -0.14", "S -0.80 -4.12 1.52", "S -0.73 -4.16 -1.65", "Mo 0.79 -3.26 -0.01", "S 2.36 -4.12 -1.55", "Mo -3.86 -0.41 -0.09", "S -1.99 -1.30 1.25", "S -2.45 -1.47 -1.85"], "top_of_the_path": ["Ir -0.81 0.95 0.12", "Mo 2.22 -0.39 -0.03", "S 3.78 -1.32 1.52", "S 3.80 -1.33 -1.55", "S -3.95 1.42 1.59", "S -3.94 1.38 -1.56", "Mo -0.40 -1.32 0.17", "Mo -2.54 2.49 0.00", "S -2.41 4.20 1.60", "S -2.41 4.19 -1.61", "Mo 0.93 2.45 -0.03", "S 2.37 1.39 1.55", "S 2.37 1.39 -1.59", "Mo -0.80 5.04 -0.02", "S 0.82 4.16 1.57", "S 0.81 4.17 -1.61", "Mo 3.99 2.33 -0.03", "Mo -2.40 -3.33 0.04", "S -0.80 -4.25 1.61", "S -0.82 -4.21 -1.58", "Mo 0.71 -3.37 0.02", "S 2.33 -4.12 -1.58", "Mo -3.79 -0.41 0.04", "S -2.21 -1.51 1.68", "S -2.10 -1.45 -1.48"]}, "run_times": ["relaxation with r²SCAN+rVV10 in our DFT code (3 atoms): 6 s on 8 vCPUs (AMD EPYC).", "starting structures, relaxed by the learned potential PET-MAD-S 1.6 (77 atoms): 58 s on 4 vCPUs (AMD EPYC).", "r²SCAN+rVV10 relaxations in our DFT code, with searches for lower electronic states, 25 runs (77 to 78 atoms): 103 to 1,566 s each on 16 vCPUs (AMD EPYC, Intel Xeon).", "a search for resting places and paths, by the learned potential PET-MAD-S 1.6 (78 atoms): 1,307 s on 8 vCPUs (AMD EPYC).", "r²SCAN+rVV10 climbing elastic band in our DFT code, with a search for lower electronic states at its top, 4 runs (78 atoms): 2,302 to 3,811 s each on 16 vCPUs (AMD EPYC).", "single points in our DFT code, with searches for lower electronic states, by r²SCAN+rVV10, rev-vdW-DF2, RPBE, 5 runs (1 to 78 atoms): 139 to 2,020 s each on 16 vCPUs (AMD EPYC, Intel Xeon).", "HSE06+rVV10 single point in our DFT code, started from r²SCAN+rVV10's, with searches for lower electronic states, 5 runs (1 to 78 atoms): 32 to 87 s each on one H200.", "single points in our DFT code, with searches for lower electronic states, by r²SCAN+rVV10 (77 atoms): 590 s on 16 vCPUs (AMD EPYC).", "r²SCAN+rVV10 relaxation of the solid metal in our DFT code (1 atoms): 9 s on 8 vCPUs (AMD EPYC)."]}